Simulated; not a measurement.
{"series": "Responses to fields and strains: Hf0.5Zr0.5O2 with 3 X on cation sites and 3 V on cation sites, in a cell of 32 formula units, stress-free", "what_changes": "the element X", "about": "These values are gathered from the members' own records, and the series may have further members that aren't given here. A pair of members is compared in the methods that have both. The methods disagree on it if two put it in opposite orders, each by more than any stated margin, and it's otherwise too close to tell if one is within that margin. Signs are counted likewise. A percentage is null where the mean size is within the margin. Agreement between methods doesn't show that they're right.", "quantities": [{"quantity": "the polar phase's mean static permittivity", "methods_and_checks": ["DFT, for one domain at 0 K, from structures that the learned potential PET-MAD proposed. Each functional has its own relaxations. Against measurements, the static permittivity of stress-free cells in r²SCAN+rVV10 had errors of −31 to +145% (8 values) in HfO2 and its alloys and −11 to +27% (6 values) in ZrO2 and its alloys."], "members": [{"member": "Al", "note": "Its own record lists a doubt. The polar phase's ions don't respond linearly to fields of ±1 MV/cm in r²SCAN+rVV10, so its linear values may hold only for much smaller ones.", "r²SCAN+rVV10": 42.3, "PBEsol": 32.5, "LDA": 32.1}, {"member": "Ga", "r²SCAN+rVV10": 32.4, "PBEsol": 32.6, "LDA": 31.5}, {"member": "Sc", "r²SCAN+rVV10": 32.0, "r²SCAN": 30.1, "PBEsol": 32.3, "LDA": 36.5, "HSE06": 28.4}, {"member": "Y", "note": "In r²SCAN+rVV10, r²SCAN, PBEsol and HSE06 the polar cell lies 27 to 34% of the way from the pure phase to the tetragonal phase, so its piezoelectric constants can be far from an undistorted one's.", "r²SCAN+rVV10": 33.3, "r²SCAN": 31.9, "PBEsol": 35.2, "LDA": 37.2, "HSE06": 30.2}, {"member": "La", "note": "In r²SCAN+rVV10, r²SCAN and PBEsol the polar cell lies 29 to 36% of the way from the pure phase to the tetragonal phase, so its piezoelectric constants can be far from an undistorted one's.", "r²SCAN+rVV10": 31.7, "r²SCAN": 35.2, "PBEsol": 33.7, "LDA": 29.9}], "agreement": {"margin": 0.3, "all methods": {"on_each_member's_sign": {"agree": 5, "disagree": 0}, "on_each_pair's_order": {"agree": 2, "disagree": 7, "too_close_to_tell": 1}}, "PBEsol against r²SCAN+rVV10": {"on_each_member's_sign": {"agree": 5, "disagree": 0}, "on_each_pair's_order": {"agree": 3, "disagree": 3, "too_close_to_tell": 4}, "mean_difference": -1.08, "mean_absolute_difference_as_percent_of_the_mean_size": 8.3, "mean_absolute_difference_in_changes_between_members_as_percent_of_their_mean_size": 112.4}, "LDA against r²SCAN+rVV10": {"on_each_member's_sign": {"agree": 5, "disagree": 0}, "on_each_pair's_order": {"agree": 6, "disagree": 3, "too_close_to_tell": 1}, "mean_difference": -0.9, "mean_absolute_difference_as_percent_of_the_mean_size": 12.4, "mean_absolute_difference_in_changes_between_members_as_percent_of_their_mean_size": 156.0}, "r²SCAN against r²SCAN+rVV10": {"on_each_member's_sign": {"agree": 3, "disagree": 0}, "on_each_pair's_order": {"agree": 1, "disagree": 1, "too_close_to_tell": 1}, "mean_difference": 0.0667, "mean_absolute_difference_as_percent_of_the_mean_size": 7.0, "mean_absolute_difference_in_changes_between_members_as_percent_of_their_mean_size": 337.5}, "HSE06 against r²SCAN+rVV10": {"on_each_member's_sign": {"agree": 2, "disagree": 0}, "on_each_pair's_order": {"agree": 1, "disagree": 0}, "mean_difference": -3.35, "mean_absolute_difference_as_percent_of_the_mean_size": 10.3, "mean_absolute_difference_in_changes_between_members_as_percent_of_their_mean_size": 38.5}}}, {"quantity": "the polar phase's e33, in C/m²", "methods_and_checks": ["DFT, for one domain at 0 K, from structures that the learned potential PET-MAD proposed. Each functional has its own relaxations. Signs are for an axis along the polarisation, as counted from the fluorite structure. This quantity wasn't checked against measurements in HfO2 or ZrO2."], "members": [{"member": "Al", "note": "Its own record lists a doubt. The polar phase's ions don't respond linearly to fields of ±1 MV/cm in r²SCAN+rVV10, so its linear values may hold only for much smaller ones.", "r²SCAN+rVV10": -1.68, "PBEsol": -0.4, "LDA": -1.66}, {"member": "Ga", "r²SCAN+rVV10": -1.44, "PBEsol": -1.28, "LDA": -1.84}, {"member": "Sc", "r²SCAN+rVV10": -1.38, "r²SCAN": -0.8, "PBEsol": -1.28, "LDA": -1.63, "HSE06": -0.68}, {"member": "Y", "note": "In r²SCAN+rVV10, r²SCAN, PBEsol and HSE06 the polar cell lies 27 to 34% of the way from the pure phase to the tetragonal phase, so its piezoelectric constants can be far from an undistorted one's.", "r²SCAN+rVV10": -1.92, "r²SCAN": -1.36, "PBEsol": -2.02, "LDA": -1.58, "HSE06": -1.26}, {"member": "La", "note": "In r²SCAN+rVV10, r²SCAN and PBEsol the polar cell lies 29 to 36% of the way from the pure phase to the tetragonal phase, so its piezoelectric constants can be far from an undistorted one's.", "r²SCAN+rVV10": -2.05, "r²SCAN": -3.02, "PBEsol": -2.25, "LDA": -1.68}], "agreement": {"margin": 0.015, "all methods": {"on_each_member's_sign": {"agree": 5, "disagree": 0}, "on_each_pair's_order": {"agree": 3, "disagree": 6, "too_close_to_tell": 1}}, "PBEsol against r²SCAN+rVV10": {"on_each_member's_sign": {"agree": 5, "disagree": 0}, "on_each_pair's_order": {"agree": 7, "disagree": 2, "too_close_to_tell": 1}, "mean_difference": 0.248, "mean_absolute_difference_as_percent_of_the_mean_size": 21.7, "mean_absolute_difference_in_changes_between_members_as_percent_of_their_mean_size": 176.9}, "LDA against r²SCAN+rVV10": {"on_each_member's_sign": {"agree": 5, "disagree": 0}, "on_each_pair's_order": {"agree": 5, "disagree": 5}, "mean_difference": 0.016, "mean_absolute_difference_as_percent_of_the_mean_size": 16.3, "mean_absolute_difference_in_changes_between_members_as_percent_of_their_mean_size": 117.0}, "r²SCAN against r²SCAN+rVV10": {"on_each_member's_sign": {"agree": 3, "disagree": 0}, "on_each_pair's_order": {"agree": 3, "disagree": 0}, "mean_difference": 0.0567, "mean_absolute_difference_as_percent_of_the_mean_size": 39.4, "mean_absolute_difference_in_changes_between_members_as_percent_of_their_mean_size": 231.3}, "HSE06 against r²SCAN+rVV10": {"on_each_member's_sign": {"agree": 2, "disagree": 0}, "on_each_pair's_order": {"agree": 1, "disagree": 0}, "mean_difference": 0.68, "mean_absolute_difference_as_percent_of_the_mean_size": 41.2, "mean_absolute_difference_in_changes_between_members_as_percent_of_their_mean_size": 7.4}}}, {"quantity": "the polar phase's d33 with its plane clamped, in pm/V", "methods_and_checks": ["DFT, for one domain at 0 K, from structures that the learned potential PET-MAD proposed. Each functional has its own relaxations. Signs are for an axis along the polarisation, as counted from the fluorite structure. This quantity wasn't checked against measurements in HfO2 or ZrO2."], "members": [{"member": "Al", "note": "Its own record lists a doubt. The polar phase's ions don't respond linearly to fields of ±1 MV/cm in r²SCAN+rVV10, so its linear values may hold only for much smaller ones.", "r²SCAN+rVV10": -4.38, "PBEsol": -1.18, "LDA": -5.38}, {"member": "Ga", "r²SCAN+rVV10": -3.94, "PBEsol": -3.72, "LDA": -5.74}, {"member": "Sc", "note": "Its own record lists a doubt. The polar phase's softest strain has a modulus of 22 GPa in r²SCAN+rVV10, 32 GPa in r²SCAN, 15 GPa in PBEsol, 35 GPa in LDA and 32 GPa in HSE06, so the constants d that involve it are uncertain.", "r²SCAN+rVV10": -4.04, "r²SCAN": -2.36, "PBEsol": -3.96, "LDA": -4.73, "HSE06": -2.0}, {"member": "Y", "note": "In r²SCAN+rVV10, r²SCAN, PBEsol and HSE06 the polar cell lies 27 to 34% of the way from the pure phase to the tetragonal phase, so its piezoelectric constants can be far from an undistorted one's. The polar phase's softest strain has a modulus of 7 GPa in r²SCAN+rVV10, 11 GPa in r²SCAN, 8 GPa in PBEsol, 44 GPa in LDA and 12 GPa in HSE06, so the constants d that involve it are uncertain.", "r²SCAN+rVV10": -20.7, "r²SCAN": -8.03, "PBEsol": -18.65, "LDA": -4.36, "HSE06": -6.43}, {"member": "La", "note": "In r²SCAN+rVV10, r²SCAN and PBEsol the polar cell lies 29 to 36% of the way from the pure phase to the tetragonal phase, so its piezoelectric constants can be far from an undistorted one's. The polar phase's softest strain has a modulus of 21 GPa in r²SCAN+rVV10, 4 GPa in r²SCAN, 13 GPa in PBEsol and 47 GPa in LDA, so the constants d that involve it are uncertain.", "r²SCAN+rVV10": -10.62, "r²SCAN": -27.8, "PBEsol": -15.03, "LDA": -5.19}], "agreement": {"margin": 0.05, "all methods": {"on_each_member's_sign": {"agree": 5, "disagree": 0}, "on_each_pair's_order": {"agree": 1, "disagree": 9}}, "PBEsol against r²SCAN+rVV10": {"on_each_member's_sign": {"agree": 5, "disagree": 0}, "on_each_pair's_order": {"agree": 8, "disagree": 2}, "mean_difference": 0.228, "mean_absolute_difference_as_percent_of_the_mean_size": 22.8, "mean_absolute_difference_in_changes_between_members_as_percent_of_their_mean_size": 42.9}, "LDA against r²SCAN+rVV10": {"on_each_member's_sign": {"agree": 5, "disagree": 0}, "on_each_pair's_order": {"agree": 2, "disagree": 8}, "mean_difference": 3.66, "mean_absolute_difference_as_percent_of_the_mean_size": 57.8, "mean_absolute_difference_in_changes_between_members_as_percent_of_their_mean_size": 106.5}, "r²SCAN against r²SCAN+rVV10": {"on_each_member's_sign": {"agree": 3, "disagree": 0}, "on_each_pair's_order": {"agree": 2, "disagree": 1}, "mean_difference": -0.943, "mean_absolute_difference_as_percent_of_the_mean_size": 89.2, "mean_absolute_difference_in_changes_between_members_as_percent_of_their_mean_size": 179.2}, "HSE06 against r²SCAN+rVV10": {"on_each_member's_sign": {"agree": 2, "disagree": 0}, "on_each_pair's_order": {"agree": 1, "disagree": 0}, "mean_difference": 8.15, "mean_absolute_difference_as_percent_of_the_mean_size": 65.9, "mean_absolute_difference_in_changes_between_members_as_percent_of_their_mean_size": 73.4}}}, {"quantity": "the tetragonal phase's mean static permittivity", "methods_and_checks": ["DFT, for one domain at 0 K, from structures that the learned potential PET-MAD proposed. Each functional has its own relaxations. Against measurements, the static permittivity of stress-free cells in r²SCAN+rVV10 had errors of −31 to +145% (8 values) in HfO2 and its alloys and −11 to +27% (6 values) in ZrO2 and its alloys."], "members": [{"member": "Al", "note": "In every method the tetragonal cell has distorted with the cell's own period, and only 23 to 42% of the Hf and Zr that could have eight bonds keep them. That can halve its permittivity.", "r²SCAN+rVV10": 27.8, "r²SCAN": 27.9, "PBEsol": 28.9, "LDA": 29.5, "HSE06": 26.9}, {"member": "Ga", "note": "In every method the tetragonal cell has distorted with the cell's own period, and only 23 to 42% of the Hf and Zr that could have eight bonds keep them. That can halve its permittivity.", "r²SCAN+rVV10": 30.4, "r²SCAN": 29.3, "PBEsol": 31.1, "LDA": 32.8, "HSE06": 27.1}, {"member": "Sc", "note": "In r²SCAN+rVV10, r²SCAN, PBEsol and HSE06 the tetragonal cell has distorted with the cell's own period, and only 69 to 77% of the Hf and Zr that could have eight bonds keep them. That can halve its permittivity.", "r²SCAN+rVV10": 38.3, "r²SCAN": 41.2, "PBEsol": 41.7, "LDA": 37.6, "HSE06": 41.1}, {"member": "Y", "note": "In HSE06 the tetragonal cell has distorted with the cell's own period, and only 73% of the Hf and Zr that could have eight bonds keep them. That can halve its permittivity. The other methods are in a less distorted form.", "r²SCAN+rVV10": 38.7, "r²SCAN": 41.0, "PBEsol": 42.2, "LDA": 37.6, "HSE06": 36.5}, {"member": "La", "note": "In every method the tetragonal cell has distorted with the cell's own period, and only 50 to 62% of the Hf and Zr that could have eight bonds keep them. That can halve its permittivity.", "r²SCAN+rVV10": 34.7, "r²SCAN": 36.2, "PBEsol": 36.4, "LDA": 33.4, "HSE06": 33.8}], "agreement": {"margin": 0.4, "all methods": {"on_each_member's_sign": {"agree": 5, "disagree": 0}, "on_each_pair's_order": {"agree": 8, "disagree": 1, "too_close_to_tell": 1}}, "r²SCAN against r²SCAN+rVV10": {"on_each_member's_sign": {"agree": 5, "disagree": 0}, "on_each_pair's_order": {"agree": 9, "disagree": 0, "too_close_to_tell": 1}, "mean_difference": 1.14, "mean_absolute_difference_as_percent_of_the_mean_size": 4.6, "mean_absolute_difference_in_changes_between_members_as_percent_of_their_mean_size": 34.3}, "PBEsol against r²SCAN+rVV10": {"on_each_member's_sign": {"agree": 5, "disagree": 0}, "on_each_pair's_order": {"agree": 9, "disagree": 0, "too_close_to_tell": 1}, "mean_difference": 2.08, "mean_absolute_difference_as_percent_of_the_mean_size": 6.1, "mean_absolute_difference_in_changes_between_members_as_percent_of_their_mean_size": 26.6}, "LDA against r²SCAN+rVV10": {"on_each_member's_sign": {"agree": 5, "disagree": 0}, "on_each_pair's_order": {"agree": 9, "disagree": 0, "too_close_to_tell": 1}, "mean_difference": 0.2, "mean_absolute_difference_as_percent_of_the_mean_size": 4.2, "mean_absolute_difference_in_changes_between_members_as_percent_of_their_mean_size": 34.3}, "HSE06 against r²SCAN+rVV10": {"on_each_member's_sign": {"agree": 5, "disagree": 0}, "on_each_pair's_order": {"agree": 8, "disagree": 0, "too_close_to_tell": 2}, "mean_difference": -0.9, "mean_absolute_difference_as_percent_of_the_mean_size": 5.9, "mean_absolute_difference_in_changes_between_members_as_percent_of_their_mean_size": 45.5}}}, {"quantity": "the monoclinic phase's mean static permittivity", "methods_and_checks": ["DFT, for one domain at 0 K, from structures that the learned potential PET-MAD proposed. Each functional has its own relaxations. Against measurements, the static permittivity of stress-free cells in r²SCAN+rVV10 had errors of −31 to +145% (8 values) in HfO2 and its alloys and −11 to +27% (6 values) in ZrO2 and its alloys."], "members": [{"member": "Al", "r²SCAN+rVV10": 20.6, "r²SCAN": 20.8, "PBEsol": 21.5, "LDA": 21.0, "HSE06": 20.1}, {"member": "Ga", "r²SCAN+rVV10": 21.4, "r²SCAN": 21.6, "PBEsol": 22.4, "LDA": 21.7, "HSE06": 21.0}, {"member": "Sc", "r²SCAN+rVV10": 22.2, "r²SCAN": 22.2, "PBEsol": 23.6, "LDA": 22.8, "HSE06": 21.3}, {"member": "Y", "r²SCAN+rVV10": 22.1, "r²SCAN": 22.2, "PBEsol": 23.1, "LDA": 22.7, "HSE06": 21.4}, {"member": "La", "r²SCAN+rVV10": 24.4, "r²SCAN": 24.4, "PBEsol": 24.7, "LDA": 24.4, "HSE06": 23.2}], "agreement": {"margin": 0.2, "all methods": {"on_each_member's_sign": {"agree": 5, "disagree": 0}, "on_each_pair's_order": {"agree": 9, "disagree": 0, "too_close_to_tell": 1}}, "r²SCAN against r²SCAN+rVV10": {"on_each_member's_sign": {"agree": 5, "disagree": 0}, "on_each_pair's_order": {"agree": 9, "disagree": 0, "too_close_to_tell": 1}, "mean_difference": 0.1, "mean_absolute_difference_as_percent_of_the_mean_size": 0.5, "mean_absolute_difference_in_changes_between_members_as_percent_of_their_mean_size": 7.1}, "PBEsol against r²SCAN+rVV10": {"on_each_member's_sign": {"agree": 5, "disagree": 0}, "on_each_pair's_order": {"agree": 9, "disagree": 0, "too_close_to_tell": 1}, "mean_difference": 0.92, "mean_absolute_difference_as_percent_of_the_mean_size": 4.2, "mean_absolute_difference_in_changes_between_members_as_percent_of_their_mean_size": 27.4}, "LDA against r²SCAN+rVV10": {"on_each_member's_sign": {"agree": 5, "disagree": 0}, "on_each_pair's_order": {"agree": 9, "disagree": 0, "too_close_to_tell": 1}, "mean_difference": 0.38, "mean_absolute_difference_as_percent_of_the_mean_size": 1.7, "mean_absolute_difference_in_changes_between_members_as_percent_of_their_mean_size": 17.9}, "HSE06 against r²SCAN+rVV10": {"on_each_member's_sign": {"agree": 5, "disagree": 0}, "on_each_pair's_order": {"agree": 9, "disagree": 0, "too_close_to_tell": 1}, "mean_difference": -0.74, "mean_absolute_difference_as_percent_of_the_mean_size": 3.3, "mean_absolute_difference_in_changes_between_members_as_percent_of_their_mean_size": 23.8}}}]}